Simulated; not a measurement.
{"formula": "Na2W2O7", "space_group": "Cmce", "property": "the electronic and static permittivities, Born charges and optical vibrations at Γ", "method": {"name": "the dielectric response, starting from the crystal as relaxed in PBE+D3", "program": "our DFT code", "run_in": "PBE+D3", "as_run": ["Our DFT code calculated the response to a field and the vibrations at Γ by perturbation theory in PBE+D3, for the relaxed crystal."], "by_quantity": ["birefringence: PBE+D3, of the electrons alone, at long wavelengths; in size", "refractive index: PBE+D3, of the electrons alone, at long wavelengths"], "in_general": "Perturbation theory gives the electronic permittivity and, except in most magnets, the Born charges. Where it can't take the ground state's functional, another stands in. Harmonic vibrations give the ions' part. Against measurements, r²SCAN's electronic permittivity was typically 5% off (HSE06's 2%), at worst 31% high or 66% low, and the top frequency 3%. Across 120 crystals, r²SCAN's static permittivity was typically 4% off below 20, and 21% above. Our DFT code gives the electrons' response and force constants. A repeat uses VASP. Our own scripts take slopes where runs give only forces or Berry phases, impose symmetry and sum rules, find the modes, and apply Gonze and Lee's formulas."}, "notes": ["Our DFT code calculated the response to a field and the vibrations at Γ by perturbation theory in PBE+D3, for the relaxed crystal."], "caution": "Some of these results are doubtful; see the notes after them.", "values": {"electronic_permittivity": 3.22, "static_permittivity": 9.2, "refractive_index": 1.795, "birefringence": 0.226, "lowest_optical_vibration_at_Γ_in_cm⁻¹": 32, "highest_vibration_at_Γ_without_the_longitudinal_shift_in_cm⁻¹": 954, "highest_vibration_at_Γ_with_the_longitudinal_shift_in_cm⁻¹": 954}, "structure": {"cell": {"a": 7.255, "b": 12.026, "c": 14.82}, "sites": [["Na", "8d", 0.2508, 0, 0], ["Na", "8f", 0, 0.1679, 0.3427], ["W", "8e", 0.25, 0.4124, 0.25], ["W", "8f", 0, 0.2483, 0.5852], ["O", "8f", 0, 0.1225, 0.0294], ["O", "8f", 0, 0.1247, 0.7816], ["O", "8f", 0, 0.1412, 0.5021], ["O", "16g", 0.2023, 0.0043, 0.3388], ["O", "16g", 0.2027, 0.2345, 0.6559]], "relaxed_in": "PBE+D3", "starting_structure": "a measured one from the Crystallography Open Database"}, "notes_on_the_results": {"notes": ["Electronic permittivity ε∞, with the ions held: 3.68 along a, 2.86 along b and 3.13 along c, with a mean of 3.22. Well below the gap and above the vibrations, the mean gives a refractive index of 1.795, and the birefringence is 0.226.", "Born charges in e, as means over directions, with their range over an element's sites: Na +1.27 to +1.29, W +3.45 to +5.63, O −2.62 to −1.37.", "Static permittivity, with the ions free and the cell held: 13.6 along a, 6.22 along b and 7.95 along c, with a mean of 9.25. Of the 6.02 that the ions add to the mean, 1.10 comes from the vibration at 147 cm⁻¹ (kinetic energy 58% O, 25% W and 18% Na), 0.94 from that at 251 cm⁻¹ (90% O) and 0.79 from that at 577 cm⁻¹ (97% O). The lowest vibration that adds 0.1 or more is at 74 cm⁻¹ (68% W and 25% O), and adds 0.24. The polar vibrations' mean frequency, weighted by what each adds and taken over inverse squares, is 167 cm⁻¹.", "Optical vibrations at Γ, without the longitudinal shift, run from 32 to 954 cm⁻¹, and number 129. The lowest one's kinetic energy is 76% W and 20% O, and the highest one's 97% O. With the field that a long polar wave brings, the polar vibrations reach 953 cm⁻¹ at most, so the highest frequency is still the 954 of one that isn't polar."], "on_the_method": {"caveats": ["D3's coefficients change steeply with this crystal's size, which may have given it a false cell, energy, modulus or magnetic order."]}}, "run_times": {"this_calculation": ["Our DFT code, PBE+D3 DFPT Γ-point phonons, permittivity and Born charges with their ground state (44 atoms, 16 k-points): 14 min on 16 vCPUs (AMD EPYC)."]}}